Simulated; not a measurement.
{"formula": "C12H12N4NiO4", "space_group": "Fddd", "property": "relaxed structure and formation energy", "method": {"name": "r²SCAN+rVV10", "program": "dft", "known_error": "On molecular and organic crystals with hydrogen in our tests, none with a Hubbard U, it put 14 formation energies 0.1 eV per atom below their measured enthalpies, and made volumes 5% too small, on average. Its competing phases and elements may have used one too. Put on one zero, their energies agreed within 0.13 meV per atom in nine of ten, but about one magnetic run in fifty ended in another state."}, "notes": ["The hull is built from a list of measured and predicted phases of these elements, in the same method. Most of those were relaxed by a learned potential and then loosely by DFT, which in a few left the potential's cell as it was.", "In our tests the cohesive energies of 22 transition metals missed by 0.4 eV per atom on average, and a compound carries its elements' errors in proportion.", "The formation energy leaves out zero-point energy, which matters with so much hydrogen, and in our tests those of compounds rich in N–H bonds lay 0.06 to 0.19 eV per atom below their measured enthalpies.", "An organic compound can lie far above the hull and still keep, since its bonds change only over high barriers.", "The groups are judged by their atoms' distances, and leave out bonds to metals.", "A label such as C1 counts that element's sites, in the structure's order.", "The formation energy is relative to ferromagnetic fcc Ni, graphite, O₂ molecules, N₂ molecules and H₂ molecules.", "Our list of phases has no other structure of this formula, so none was compared.", "Its gap is called direct or indirect in the zone of the magnetic cell, which is twice as large as the crystal's primitive cell and folds its bands.", "Without a U, the gap in r²SCAN+rVV10 of a compound with moments on an open d shell can be several times too narrow.", "r²SCAN+rVV10 can choose the wrong magnetic order, or give one to a crystal that really has none."], "structure": {"origin_choice": 2, "cell": {"a": 5.409, "b": 16.546, "c": 29.26}, "sites": [["Ni", "8a", 0.125, 0.125, 0.125], ["C", "16f", 0.125, 0.5782, 0.125], ["C", "16g", 0.125, 0.125, 0.2918], ["C", "32h", 0.0279, 0.0601, 0.2663], ["C", "32h", 0.034, 0.0626, 0.2194], ["O", "32h", 0.0814, 0.2935, 0.8754], ["N", "16g", 0.125, 0.125, 0.0549], ["N", "16g", 0.125, 0.125, 0.3377], ["H", "32h", 0.0339, 0.262, 0.4495], ["H", "32h", 0.0825, 0.0739, 0.3551], ["H", "32h", 0.045, 0.2573, 0.5335]], "relaxed_in": "r²SCAN+rVV10", "before_relaxation": {"source": "a measured one from the Crystallography Open Database", "space_group": "Fddd", "origin_choice": 2, "cell": {"a": 5.342, "b": 17.078, "c": 29.469}, "sites": [["Ni", "8a", 0.125, 0.125, 0.125], ["C", "16f", 0.125, 0.5793, 0.125], ["C", "16g", 0.125, 0.125, 0.2915], ["C", "32h", 0.023, 0.0676, 0.2663], ["C", "32h", 0.026, 0.0703, 0.2194], ["O", "32h", 0.0824, 0.2959, 0.8757], ["N", "16g", 0.125, 0.125, 0.0538], ["N", "16g", 0.125, 0.125, 0.3373], ["H", "32h", 0.0473, 0.2658, 0.4538], ["H", "32h", 0.0618, 0.0885, 0.3543], ["H", "32h", 0.063, 0.2668, 0.5322]]}}, "values": {"formation_energy_eV_per_atom": -0.333, "energy_above_hull_meV_per_atom": 154, "cohesive_energy_eV_per_atom": 5.06, "band_gap_eV": 2.46, "gap_is_direct": false, "least_direct_gap_eV": 2.49, "density_g_per_cm3": 1.7, "volume_Å3_per_atom": 9.92, "magnetic_order": "antiferromagnetic", "kind_of_order_is_decided_in_this_method": true, "net_moment_μB_per_formula_unit": 0.0, "covalent_groups_of_non_metals_per_formula_unit": {"C2O4": 1, "C5H6N2": 2}, "dimensions_of_bonding": 1, "is_polar": false, "nearest_neighbours_Å": {"N–H": 1.01, "C–H": 1.08, "C–O": 1.26, "C–N": 1.35, "Ni–N": 2.05}, "neighbours": {"Ni": "2 N at 2.05 Å and 4 O at 2.08 Å [NiN₂O₄ octahedron, angles 81 to 99°]", "C1": "2 O at 1.26 Å (125° apart) and 1 C at 1.55 Å", "C2": "1 N at 1.35 Å and 2 C at 1.41 Å", "C3": "1 H at 1.08 Å and 2 C at 1.37 and 1.41 Å (C–C–C 120°)", "C4": "1 H at 1.08 Å, 1 N at 1.35 Å and 1 C at 1.37 Å (N–C–C 124°)", "O": "1 C at 1.26 Å and 1 Ni at 2.08 Å (C–O–Ni 112°)", "N1": "2 C at 1.35 Å (116° apart) and 1 Ni at 2.05 Å", "N2": "2 H at 1.01 Å (120° apart) and 1 C at 1.35 Å", "H1 and H3": "1 C at 1.08 Å", "H2": "1 N at 1.01 Å, facing 1 O at 2.02 Å (N–H···O 161°)"}, "lowest_mixture_of_other_formulas": [{"formula": "NH4CH2O2N", "space_group": "Ibam", "share_of_atoms": 0.667, "formation_energy_eV_per_atom": -0.731, "structure_is_from": "the Materials Project"}, {"formula": "C", "share_of_atoms": 0.303}, {"formula": "Ni", "share_of_atoms": 0.03}], "energy_above_that_mixture_meV_per_atom": 154}, "measured": ["Measured at an unlisted temperature: a = 5.342 Å, b = 17.078 Å and c = 29.469 Å (Inorganic Chemistry, 2001; COD 4320388). The relaxed volume is 2.6% smaller. In the measured cell, the relaxed fractional coordinates put every atom but H within 0.14 Å of its measured place, and every H within 0.28 Å. A measured place of H is often rough, above all where it was found with X-rays, which hardly see H and put it too near the atom that it is bonded to. One C atom's nearest N in the measured crystal lies at 1.27 Å, and in the relaxed one those two lie 1.35 Å apart. One C atom's 2 nearest C in the measured crystal lie at a mean of 1.35 Å, and in the relaxed one the same atoms lie at a mean of 1.41 Å. Either the calculation or the measurement may be at fault, since published coordinates are often much less sure than the cell."], "notes_on_the_results": {"notes": ["DFT reaches this structure both by itself and after a learned potential has taken the relaxation's first steps. No distortion of lower symmetry was looked for, except any that an order of spins or orbitals brings, so the crystal may be unstable against one.", "The strongest bonds, judged by their lengths, form chains, and the shortest contact between those is O–H at 2.02 Å. Between atoms other than H it is O–N at 3.00 Å."]}, "run_times": {"relaxation_and_ground_state": ["The learned potential PET-OMat, first guess at the structure, which DFT may not use (66 atoms): 13 s on 4 vCPUs (Intel Xeon).", "r²SCAN+rVV10 single point, 9 runs: from 12 s (66 atoms, 24 k-points, spin-polarised, light settings) to 42 s (132 atoms, 12 k-points, spin-polarised, light settings) on 16 vCPUs (AMD EPYC), summing to 3.5 min.", "r²SCAN+rVV10 relaxation, 5 runs (spin-polarised): from 35 s (66 atoms, 15 k-points, 7 steps) to 3.4 min (132 atoms, 60 k-points, 3 steps) on 16 vCPUs (AMD EPYC), summing to 6.9 min.", "r²SCAN+rVV10 single point with band energies, 2 runs (132 atoms, 60 k-points, spin-polarised): 3.8 min (bands at 33 k-points) and 5.1 min (bands at 83 k-points) on 16 vCPUs (AMD EPYC).", "Together these used 5.2 vCPU-hours."]}}